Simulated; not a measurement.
{"formula": "Mn", "space_group": "R3c", "property": "Bader charges", "method": {"name": "r²SCAN, with Bader's analysis of the density", "program": "our DFT code", "known_error": "In our tests on over 100 crystals, our DFT code's and VASP's mean charges of an element differed by 0.01 e in the median, and by about 0.3 e at most, in perchlorates, where our DFT code's match a calculation with all the electrons."}, "notes": ["A Bader charge is not an oxidation state: in a salt it's usually smaller, and in an alloy it also counts how the atoms share the space.", "Our own script averages the atoms' charges, and gives any maximum of the density on a bond between two like atoms of a non-metal or metalloid to those atoms.", "Electrons between the atoms, as in an electride, count as an atom's unless the density has a maximum there.", "The remaining notes are on the crystal's structure and ground state.", "A non-collinear magnetic order, of which none was calculated, may be lower.", "r²SCAN can give a metal moments that are too large, or that the real one lacks, and can choose the wrong order.", "r²SCAN's large moments on Mn made several metals' volumes over 5% too large in our tests."], "values": {"mean_charges_e": {"Mn": 0.0}, "mean_basin_volumes_Å3": {"Mn": 14.3}}, "structure": {"cell": {"a": 6.769, "c": 8.648}, "sites": [["Mn", "6a", 0, 0, 0], ["Mn", "18b", 0.0324, 0.2527, 0.2542]], "relaxed_in": "r²SCAN", "starting_structure": "a calculated one from the Open Quantum Materials Database"}, "ground_state": {"method": "r²SCAN", "program": "our DFT code", "energy_above_hull_meV_per_atom": 64, "magnetic_order": "antiferromagnetic"}, "notes_on_the_results": {"notes": ["The remaining notes are on the crystal's structure and ground state.", "The crystal's relaxation began in space group Pm-3n with 8 atoms in the primitive cell, and didn't keep that symmetry.", "Another structure of this formula, in space group Im-3m, lies 64 meV per atom below the crystal."]}, "run_times": {"this_property": ["Our DFT code, r²SCAN single point with Bader charges (8 atoms, 864 k-points, spin-polarised): 57 s on 16 vCPUs (AMD EPYC)."]}}